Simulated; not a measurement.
{"formula": "Rb2Cr2O7", "space_group": "C2/c", "property": "Seebeck coefficient against doping and temperature", "of": {"carriers": "holes"}, "method": {"name": "Boltzmann equation at a constant relaxation time, on HSE06's bands with spin–orbit coupling, as our own script fitted them to its levels and r²SCAN's", "program": "The DFT code and BoltzTraP2 26.3.1", "known_error": "In our only tests with gaps over 1 eV in r²SCAN, on three oxides and TiCoSb, whose gaps reach 2.2 eV, it fell short of all 14 measured coefficients, typically by a third."}, "notes": ["BoltzTraP2 interpolated the bands from 37 k-points that symmetry leaves distinct, and misses further points near the edges by about 2 meV.", "Each mass is that of one parabolic band with as many holes and the same conductivity or Seebeck coefficient.", "The values without an axis are for grains of all orientations side by side. In so low a symmetry the axes are the conductivity's principal ones, which are found anew at each doping and temperature.", "While one sign of carrier conducts, the coefficient depends on how the relaxation time changes with energy, and not on its length. The second set of values has scattering in proportion to the density of states, which in doped crystals missed measurements by more, nearly always falling short, and sometimes had the wrong sign.", "Doping only moves the Fermi level in the static crystal's bands, which is crude at 10²¹ per cm³. Phonon drag and polarons are left out, and whether the crystal can be so doped or so heated isn't calculated.", "The remaining notes are on the crystal's structure and ground state.", "In a chromate or an alkali metal's vanadate, the gap in r²SCAN can be too wide, as four were by 15 to 23% in our tests."], "caution": "Some of these results are doubtful; see the notes after them.", "structure": {"cell": {"a": 13.326, "b": 7.605, "c": 7.712, "beta": 91.57}, "sites": [["Rb", "8f", 0.1461, 0.1453, 0.3516], ["Cr", "8f", 0.101, 0.3289, 0.859], ["O", "4e", 0, 0.5632, 0.25], ["O", "8f", 0.0585, 0.2016, 0.0073], ["O", "8f", 0.1583, 0.2093, 0.7203], ["O", "8f", 0.1763, 0.4737, 0.9397]], "relaxed_in": "r²SCAN", "starting_structure": "a measured one from the Crystallography Open Database"}, "values": {"net_doping_per_cm3": [1e+18, 1e+19, 1e+20, 1e+21], "seebeck_coefficient_microvolt_per_K": {"300 K": [783, 585, 386, 189], "600 K": [838, 640, 441, 243], "900 K": [867, 669, 470, 271]}, "seebeck_coefficient_with_scattering_by_density_of_states_microvolt_per_K": {"300 K": [768, 570, 372, 179], "600 K": [840, 642, 444, 247], "900 K": [877, 679, 481, 283]}, "seebeck_coefficient_by_axis_microvolt_per_K": {"best conducting": {"300 K": [769, 571, 373, 175], "600 K": [847, 649, 450, 251], "900 K": [869, 671, 472, 272]}, "second": {"300 K": [805, 607, 409, 212], "600 K": [831, 632, 434, 236], "900 K": [859, 660, 462, 263]}, "third": {"300 K": [769, 570, 372, 170], "600 K": [832, 633, 435, 238], "900 K": [885, 687, 489, 293]}}, "conductivity_over_relaxation_time_1e18_per_ohm_m_s": {"300 K": [0.0012, 0.012, 0.12, 1.1], "600 K": [0.00071, 0.0071, 0.071, 0.66], "900 K": [0.00052, 0.0052, 0.052, 0.5]}, "conductivity_over_relaxation_time_by_axis_1e18_per_ohm_m_s": {"best conducting": {"300 K": [0.0017, 0.017, 0.17, 1.4], "600 K": [0.00094, 0.0094, 0.094, 0.9], "900 K": [0.00071, 0.0071, 0.071, 0.68]}, "second": {"300 K": [0.0014, 0.014, 0.14, 1.3], "600 K": [0.00092, 0.0092, 0.091, 0.85], "900 K": [0.00065, 0.0065, 0.065, 0.62]}, "third": {"300 K": [0.00052, 0.0052, 0.051, 0.45], "600 K": [0.00027, 0.0027, 0.027, 0.25], "900 K": [0.0002, 0.0021, 0.02, 0.2]}}, "fermi_level_below_the_valence_band_top_eV": {"300 K": [-0.2, -0.14, -0.08, -0.01], "600 K": [-0.44, -0.32, -0.2, -0.07], "900 K": [-0.69, -0.51, -0.33, -0.14]}, "conductivity_mass_in_electron_masses": {"300 K": [23, 23, 24, 27], "600 K": [40, 40, 40, 42], "900 K": [54, 54, 54, 57]}, "seebeck_mass_in_electron_masses": {"300 K": [9.4, 9.4, 9.4, 8.8], "600 K": [7.2, 7.2, 7.2, 6.9], "900 K": [6.0, 6.0, 6.0, 5.8]}, "highest_power_factor_over_relaxation_time_1e10_W_per_m_K2_s": {"300 K": 3.8, "600 K": 3.9, "900 K": 3.7}, "doping_at_that_power_factor_per_cm3": {"300 K": 1e+21, "600 K": 1e+21, "900 K": 1e+21}, "seebeck_coefficient_at_that_power_factor_microvolt_per_K": {"300 K": 193, "600 K": 243, "900 K": 271}, "gap_of_these_bands_eV": 4.31}, "ground_state": {"method": "r²SCAN", "program": "dft", "energy_above_hull_meV_per_atom": 0, "magnetic_order": "none"}, "notes_on_the_results": {"notes": ["The holes are so heavy that they may hop rather than move in bands, which the calculation assumes.", "The bands are r²SCAN's, corrected by a fit to HSE06's own levels at 38 k-points. Near the edges the fit misses a point that is left out of it by about 4 meV, on average.", "The bands have a gap of 4.31 eV, against a gap of 3.11 eV in r²SCAN with spin–orbit coupling.", "Within 0.3 eV of their top, the valence bands have maxima at the zone-boundary point k = (0.5, 0.5, 0) (one valley), at the zone-boundary point k = (0.5, 0.5, 0) (one valley, 0.04 eV lower), at a point near k = (0.02, 0.35, −0.5) (2 valleys, 0.05 eV lower), at Γ (one valley, 0.15 eV lower) and further off at other points. Here k is in the reciprocal axes of the conventional cell. Valleys with a barrier of under 15 meV between them count as one.", "The highest power factor is sought among the dopings of 10¹⁷ to 10²¹ per cm³ that give the coefficient the carriers' own sign, and leave the Fermi level within 0.5 eV of the gap. At 600 and 900 K it is still rising at one of those limits."]}, "run_times": {"this_property": ["r²SCAN+SOC single point with band energies, 4 runs (22 atoms, 3×3×3 k-mesh): from 13 s (bands at 4 k-points) to 57 s (bands at 36 k-points) on 16 vCPUs, summing to 2.0 min.", "Gaussian-process model of a hybrid's correction to the bands, 3 runs: 1 to 2 s each on 4 vCPUs, summing to 4 s.", "HSE06+SOC single point with band energies, 5 runs (22 atoms, 18 k-points, bands at 6 k-points, light settings): 62 s to 2.1 min each on 32 vCPUs, summing to 7.4 min.", "BoltzTraP2, band interpolation and Boltzmann transport (22 atoms, 21 bands, 37 irreducible k-points): 4 s on 4 vCPUs (AMD EPYC).", "BoltzTraP2, band interpolation and search for valleys (22 atoms, 21 bands, 37 irreducible k-points): 2 s on 4 vCPUs (Intel Xeon).", "Together these used 4.5 vCPU-hours."]}}